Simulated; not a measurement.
{"formula": "BiPaS4", "space_group": "C2/m", "property": "band gap", "method": {"name": "HSE06, without phonons or spin–orbit coupling, but for the values that name the coupling", "program": "dft", "known_error": "In our three tests on gaps that end in an empty f level, HSE06 without spin–orbit coupling lay 0 to 1.1 eV above the measured optical gap."}, "notes": ["The change that spin–orbit coupling makes to the gap is from HSE06 made self-consistent with it.", "Coordinates of k are in the reciprocal axes of the conventional cell.", "The remaining notes are on the crystal's structure and ground state.", "Few compounds of Pa have been made, so a missing competing phase is likelier than usual."], "structure": {"cell": {"a": 13.56, "b": 4.058, "c": 6.947, "beta": 121.2}, "sites": [["Bi", "2a", 0, 0, 0], ["Pa", "2d", 0, 0.5, 0.5], ["S", "4i", 0.1224, 0, 0.773], ["S", "4i", 0.3763, 0, 0.6872]], "relaxed_in": "r²SCAN+rVV10", "starting_structure": "a calculated one from the Alexandria database"}, "values": {"band_gap_eV": 2.32, "gap_type": "indirect", "valence_top_at": "zone-boundary point k = (0, 0, 0.5)", "conduction_bottom_at": "zone-boundary point k = (0.5, 0.5, −0.5)", "least_direct_gap_eV": 2.63, "least_direct_gap_at": "zone-boundary point k = (0.5, 0.5, 0)", "band_gap_with_spin_orbit_eV": 2.13, "least_direct_gap_with_spin_orbit_eV": 2.37}, "ground_state": {"method": "r²SCAN+rVV10", "program": "dft", "energy_above_hull_meV_per_atom": 37, "band_gap_eV": 1.62, "band_gap_with_spin_orbit_eV": 1.45, "magnetic_order": "none"}, "run_times": {"this_property": ["HSE06 single point with band energies, 2 runs (6 atoms): 25 s (36 k-points, bands at 2 k-points) and 56 s (72 k-points, bands at 5 k-points) on 16 vCPUs (AMD EPYC).", "HSE06+SOC single point with band energies (6 atoms, 36 k-points, bands at 2 k-points): 1.8 min on 16 vCPUs (AMD EPYC).", "Together these used 50 vCPU-minutes."]}}